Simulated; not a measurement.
{"formula": "CaOsBr6", "space_group": "C2/m", "property": "Bader charges", "method": {"name": "r²SCAN+rVV10, with Bader's analysis of the density", "program": "our DFT code", "known_error": "In our tests on over 100 crystals, our DFT code's and VASP's mean charges of an element differed by 0.01 e in the median, and by about 0.3 e at most, in perchlorates, where our DFT code's match a calculation with all the electrons."}, "notes": ["A Bader charge is not an oxidation state: in a salt it's usually smaller, and in an alloy it also counts how the atoms share the space.", "Our own script averages the atoms' charges, and gives any maximum of the density on a bond between two like atoms of a non-metal or metalloid to those atoms.", "The values leave out spin–orbit coupling.", "The remaining notes are on the crystal's structure and ground state.", "The ground state's two gaps alone don't show whether spin–orbit coupling has inverted the bands.", "Without a U, the gap in r²SCAN+rVV10 of a compound with moments on an open d shell can be several times too narrow.", "With spin–orbit coupling a gap in r²SCAN+rVV10 is usually too narrow, unless the bands are inverted, so it needn't be nearer the real one than the gap without.", "The magnetic orders were compared without spin–orbit coupling, which is strong on Os, and can change which is lowest.", "r²SCAN+rVV10 can choose the wrong magnetic order, or give one to a crystal that really has none."], "caution": "The crystal's structure or ground state is in some doubt; see the notes after the results.", "structure": {"cell": {"a": 8.176, "b": 10.551, "c": 6.846, "beta": 111.19}, "sites": [["Ca", "2a", 0, 0, 0], ["Os", "2c", 0, 0, 0.5], ["Br", "4i", 0.2698, 0, 0.4109], ["Br", "8j", 0.1342, 0.1696, 0.7654]], "relaxed_in": "r²SCAN+rVV10", "starting_structure": "a calculated one from the Alexandria database"}, "values": {"mean_charges_e": {"Ca": 1.55, "Os": 1.1, "Br": -0.44}, "mean_basin_volumes_Å3": {"Ca": 13.9, "Os": 15.4, "Br": 37.4}}, "ground_state": {"method": "r²SCAN+rVV10", "program": "our DFT code", "energy_above_hull_meV_per_atom": 71, "magnetic_order": "antiferromagnetic", "kind_of_order_is_decided_in_this_method": false}, "notes_on_the_results": {"notes": ["The basins leave out 8% of the cell, where the density is under 0.001 electrons per bohr³.", "The remaining notes are on the crystal's structure and ground state.", "Started from a learned potential's guess instead, DFT relaxes the crystal into another form, with space group P-31m and 31.50 Å³ per atom, which is 16 meV per atom lower, and which the energy above the hull doesn't count.", "By the formula's charges, its Os has four 5d electrons, and in an octahedron spin–orbit coupling usually leaves such an ion with no moment (J = 0). So the real crystal may well have no moments on Os, and no order of them. In our tests K₂OsBr₆ and Ba₂YIrO₆ kept their moments even with the coupling, though both are really non-magnetic (Warzanowski et al., doi:10.1103/PhysRevB.108.125120, 2023; and Hammerath et al., arXiv:1707.06027, 2017)."]}, "run_times": {"this_property": ["Our DFT code, r²SCAN+rVV10 single point with Bader charges (16 atoms, 72 k-points, spin-polarised): 43 s on 16 vCPUs (Intel Xeon)."]}}